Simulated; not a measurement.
{"formula": "Mg4ZnSe5", "space_group": "R3m", "property": "point defect", "of": {"defect": "Zn on Mg's site", "site": ["Mg", "3a", 0, 0, 0.4011]}, "method": {"name": "r²SCAN+rVV10 supercell at one k-point, searched from several starting structures in PBEsol, corrected for its size, and set against HSE06's band edges", "program": "VASP 6.6.1, with our DFT code for the band edges and the permittivity, and pydefect 0.10.1 for the correction", "known_error": "This sort of defect wasn't checked systematically, but donors' levels deeper than 0.1 eV were 0.4 eV from measured ones on average, and anion vacancies' 0.6 eV; formation energies were 0.5 eV off for Schottky and Frenkel pairs, nearly all in halides, and a like calculation of neutral oxygen vacancies was 0.8 eV off."}, "notes": ["Charges from +2 to −2 were calculated, in a supercell of 70 atoms whose images lie 11.0 Å apart. There, at one mean-value k-point, away from Γ, VASP relaxed 19 defect structures with PBEsol, and then, with r²SCAN+rVV10, the best at each charge that the defect held. A relaxation stops, often at its first step in the second functional, once it is predicted to gain under 4 meV more in the first or 8 meV in the second, and that gain is counted. One that runs out of steps may have up to 50 meV left. The size correction (after Kumagai and Oba) uses a static permittivity of 7.0 to 7.3 by axis. Of three sites it is on the one that is lowest at a charge of 0, by 0.01 and 0.04 eV in PBEsol. Its other charges were started only there, and on another site its levels may differ. Of the four sites that Mg has, only three were calculated.", "An electron that might trap itself beside it wasn't sought. Only the nearest neighbours are listed, so longer bonds may be left out. HSE06 often makes so wide a gap too narrow, by a few tenths of an eV or, in the widest, by over 2 eV, so levels may lie further from one edge or both than is given, and one just inside the true gap may be missed. The edges' error also passes into the formation energies of charged states, and of those with a shallow or localised carrier.", "The remaining notes are on the crystal's structure and ground state.", "The gap in r²SCAN+rVV10 is typically 20 to 30% too narrow, by our tests."], "values": {"host_band_gap_eV": 3.05, "stable_charges": [0], "transition_levels": [], "formation_energy_with_fermi_level_at_valence_band_top_eV": {"+2": 0.93, "0": 0.02}, "formation_energy_with_fermi_level_in_mid_gap_eV": 0.02, "growth_for_these_energies": {"favours_the_defect": "most", "chemical_potentials_from_elements_at_0_K_eV": {"Zn": 0.0, "Mg": -1.29}, "in_equilibrium_with": ["the phases into which the crystal would decompose, in its place", "solid MgSe from the Materials Project", "solid ZnSe from the Materials Project"]}}, "structure": {"cell": {"a": 4.146, "c": 50.966}, "sites": [["Mg", "3a", 0, 0, 0], ["Mg", "3a", 0, 0, 0.1979], ["Mg", "3a", 0, 0, 0.4011], ["Mg", "3a", 0, 0, 0.5989], ["Zn", "3a", 0, 0, 0.7994], ["Se", "3a", 0, 0, 0.1475], ["Se", "3a", 0, 0, 0.3508], ["Se", "3a", 0, 0, 0.5486], ["Se", "3a", 0, 0, 0.7514], ["Se", "3a", 0, 0, 0.9497]], "relaxed_in": "r²SCAN+rVV10", "starting_structure": "a calculated one from the Alexandria database"}, "ground_state": {"method": "r²SCAN+rVV10", "program": "our DFT code", "energy_above_hull_meV_per_atom": 30, "magnetic_order": "none"}, "notes_on_the_results": {"notes": ["Aligned by the mean electrostatic potential, HSE06's valence-band top lies 0.35 eV below r²SCAN+rVV10's, and its conduction-band bottom 0.17 eV above r²SCAN+rVV10's, whose gap is 2.53 eV with the supercell's settings. Unless it is said below, a deep level stays put while those edges move, so its depth changes by that edge's shift.", "The defect is neutral at every Fermi level, with no level in the gap. No positive state was found to be stable in the gap (though the crossing (+2/0) lies only 0.46 eV inside the valence band).", "At a charge of 0, it has 4 Se at 2.45 Å, where Mg had 4 Se at 2.55 Å.", "These energies put the crystal 30 meV per atom above its competing phases of other formulas, which is within the functional's error, so it is taken as level with them, which narrows the chemical potentials' range or fixes them."]}, "run_times": {"this_property": ["Our DFT code, r²SCAN single point, 2 runs (10 atoms): 6 s (49 k-points) and 10 s (196 k-points) on 4 vCPUs (AMD EPYC 9R45).", "Our DFT code, r²SCAN single point with band energies, 3 runs (10 atoms): from 6 s (49 k-points, bands at 3 k-points) to 13 s (49 k-points, bands at 28 k-points) on 4 vCPUs, summing to 28 s.", "Our DFT code, HSE06 single point (10 atoms, 49 k-points): 31 s on 16 vCPUs (Intel Xeon).", "Our DFT code, r²SCAN DFPT Γ-point phonons, permittivity and Born charges with their ground state (10 atoms, 100 k-points, further k-points of its own for the field's response): 3.6 min on 4 vCPUs (Intel Xeon).", "pydefect, finite-size charge corrections, 17 runs: 1 to 3 s each on 4 vCPUs (AMD EPYC), summing to 39 s.", "Its runs, timed or not, include those on the perfect crystal, and any on an element, but not those behind its hull of competing phases."]}}